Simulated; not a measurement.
{"formula": "Sr4Se3S", "space_group": "R-3m", "property": "point defect", "of": {"defect": "F on Se's site", "site": ["Se", "6c", 0, 0, 0.2486]}, "method": {"name": "r²SCAN+rVV10 supercell at one k-point, searched from several starting structures in PBEsol, corrected for its size, and set against HSE06's band edges", "program": "VASP 6.6.1, with our DFT code for the band edges and the permittivity, and pydefect 0.10.1 for the correction"}, "notes": ["The remaining notes are on the crystal's structure and ground state.", "The gap in r²SCAN+rVV10 is typically 20 to 30% too narrow, by our tests."], "caution": "Some of these results are doubtful; see the notes after them.", "values": {"host_band_gap_eV": 3.09, "stable_charges": [1, 0], "further_charges_may_be_stable": true, "transition_levels": [{"charges": "+1/0", "above_valence_band_eV": null, "below_conduction_band_eV": null}], "formation_energy_with_fermi_level_at_valence_band_top_eV": {"+1": -1.65, "0": null, "-1": 4.73}, "formation_energy_with_fermi_level_in_mid_gap_eV": -0.11, "growth_for_these_energies": {"favours_the_defect": "most", "chemical_potentials_from_elements_at_0_K_eV": {"F": -6.42, "Se": -4.78}, "in_equilibrium_with": ["elemental Sr", "solid SrSe from the Materials Project", "solid SrF₂ from the Materials Project"]}}, "structure": {"cell": {"a": 4.373, "c": 42.869}, "sites": [["Sr", "6c", 0, 0, 0.127], ["Sr", "6c", 0, 0, 0.3757], ["Se", "3a", 0, 0, 0], ["Se", "6c", 0, 0, 0.2486], ["S", "3b", 0, 0, 0.5]], "relaxed_in": "r²SCAN+rVV10", "starting_structure": "a calculated one from the Materials Project"}, "ground_state": {"method": "r²SCAN+rVV10", "program": "our DFT code", "energy_above_hull_meV_per_atom": 4, "magnetic_order": "none"}, "notes_on_the_results": {"notes": ["Charges from +1 to −1 were calculated, in a supercell of 56 atoms whose images lie 11.6 Å apart. There, at one mean-value k-point, away from Γ, VASP relaxed 13 defect structures with PBEsol, and then, with r²SCAN+rVV10, the best at each charge that the defect held. A relaxation stops, often at its first step in the second functional, once it is predicted to gain under 4 meV more in the first or 8 meV in the second, and that gain is counted. One that runs out of steps may have up to 50 meV left. The size correction (after Kumagai and Oba) uses a static permittivity of 10.2. Of two sites it is on the one that is lowest at a charge of +1, by 0.02 eV in PBEsol. Its other charges were started only there, and on another site its levels may differ.", "Aligned by the mean electrostatic potential, HSE06's valence-band top lies 0.33 eV below r²SCAN+rVV10's, and its conduction-band bottom 0.19 eV above r²SCAN+rVV10's, whose gap is 2.57 eV with the supercell's settings. Unless it is said below, a deep level stays put while those edges move, so its depth changes by that edge's shift.", "The level (+1/0) isn't settled: at a charge of 0, the search for a trapped electron found only one that has at most a quarter of its orbital on any one atom, and whose depth this method can't give. Such a carrier can still be a small polaron that one atom shares with its neighbours. By r²SCAN or r²SCAN+rVV10, with the self-interaction taken out, most that we examined had over two thirds of their orbital on seven atoms. It isn't known whether the defect can turn negative.", "At a charge of +1, it has 3 Sr at 2.58 Å, where Se had 6 Sr at 3.11 Å (of which 3 Sr are now 3.82 Å away), and lies 0.9 Å off the site.", "At a charge of −1 it or the atoms near it can rearrange, but the best such structure that was found misses being stable by 0.25 eV where it comes nearest: it has 3 Sr at 2.38 Å, where Se had 6 Sr at 3.11 Å (of which 3 Sr are now 4.43 Å away), and lies 1.8 Å off the site.", "These energies put the crystal 4 meV per atom above its competing phases of other formulas, which is within the functional's error, so it is taken as level with them, which narrows the chemical potentials' range or fixes them.", "At a charge of −1 the extra electrons spread widely from each of the search's usual starting structures that settled in PBEsol, whose conduction band lies too low. So three distorted starting structures were relaxed again at a k-point where that band lies 0.22 eV higher. The lowest structure that kept those electrons localised was relaxed in r²SCAN+rVV10 at the usual k-point, and kept them there too.", "These further numbers aren't settled. A state at a charge of 0 isn't counted, since a carrier might trap itself more deeply. If it is counted, then by r²SCAN+rVV10's own states, at +1, 0 and −1, (+1/0) lies 0.34 eV below the conduction-band bottom. At a charge of 0 the search for a trapped electron found one that is bound by 0.43 eV, but only 17% of it lies on its leading atom. The distortion that traps the electron costs 0.78 eV, so that its light would peak at 1.89 eV.", "These numbers aren't settled, and are only for information. With the Fermi level at the valence-band top, the formation energy came out at 1.39 eV or less at a charge of 0. A bound isn't a run's energy, but that of the next charge with a weakly bound carrier added.", "F₂ is taken as no richer than at 1000 K and 1 bar, and all else is at 0 K. With the Fermi level less than 1.65 eV above the valence-band top its energy is below zero, so it would form until it had pushed the Fermi level back.", "Only the nearest neighbours are listed, so longer bonds may be left out. HSE06 often makes so wide a gap too narrow, by a few tenths of an eV or, in the widest, by over 2 eV, so levels may lie further from one edge or both than is given, and one just inside the true gap may be missed. The edges' error also passes into the formation energies of charged states, and of those with a shallow or localised carrier."], "on_the_method": {"known_error": "Twenty donors' levels were 0.15 eV from measured ones on average, but the seven deeper than 0.1 eV were 0.4 off and the worst 1.4; formation energies were 0.5 eV off for Schottky and Frenkel pairs, nearly all in halides, and a like calculation of neutral oxygen vacancies was 0.8 eV off."}}, "run_times": {"this_property": ["Our DFT code, r²SCAN single point, 2 runs (8 atoms): 5 s (49 k-points) and 12 s (196 k-points) on 4 vCPUs (AMD EPYC).", "Our DFT code, r²SCAN single point with band energies, 2 runs (8 atoms, 49 k-points): 9 s (bands at 9 k-points) and 11 s (bands at 41 k-points) on 4 vCPUs (AMD EPYC).", "Our DFT code, HSE06 single point with band energies (8 atoms, 49 k-points, bands at 1 k-point): 26 s on 16 vCPUs (AMD EPYC).", "Our DFT code, r²SCAN single point with band energies (8 atoms, 100 k-points, bands at 4 k-points): 16 s on 4 vCPUs (Intel Xeon).", "Our DFT code, r²SCAN DFPT Γ-point phonons, permittivity and Born charges with their ground state (8 atoms, 49 k-points, further k-points of its own for the field's response): 14 s on 16 vCPUs (AMD EPYC).", "pydefect, finite-size charge corrections, 15 runs: 2 to 3 s each on 4 vCPUs, summing to 37 s.", "Its runs, timed or not, include those on the perfect crystal, and any on an element, but not those behind its hull of competing phases."]}}